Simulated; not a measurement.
{"formula": "RaW(PO4)2", "space_group": "C2/m", "property": "magnetic ground state among collinear orders", "method": {"name": "r²SCAN+U (U = 3 eV on W)", "program": "dft", "known_error": "On oxides and halides with a U in our tests, it told rightly whether a magnet has a net moment or is an antiferromagnet in 158 of 184, missed measured ordered moments by 0.3 μB on average, and gave an order to 10 of 11 that really have none."}, "notes": ["The moments are spins alone, and a site's is that within a sphere whose radius is about 0.4 of its atom's shortest bond. That holds only a third to three quarters of a 4d or 5d ion's spin.", "The values with spin–orbit coupling rest on a further run, with no atom moved and the spins started along c. All the others leave it out.", "Nearly all the compounds of Ra from which the hull is built are copies of like elements' compounds, so a missing competing phase is likelier than usual.", "The gap in r²SCAN+U may be too narrow, but a U on Mo or W can also open a gap in a crystal that is really a metal.", "The magnetic orders were compared without spin–orbit coupling, which is strong on W, and can change which is lowest."], "caution": "Some of these results are doubtful; see the notes after them.", "structure": {"cell": {"a": 8.278, "b": 5.329, "c": 8.038, "beta": 95.18}, "sites": [["Ra", "2a", 0, 0, 0], ["W", "2c", 0, 0, 0.5], ["P", "4i", 0.3718, 0, 0.7057], ["O", "4i", 0.2362, 0, 0.5611], ["O", "4i", 0.3159, 0, 0.8798], ["O", "8j", 0.0237, 0.2629, 0.3156]], "relaxed_in": "r²SCAN+U (U = 3 eV on W)", "starting_structure": "a guess, made by putting other elements into a structure that a learned potential had relaxed, and scaling its cell"}, "values": {"magnetic_order": "antiferromagnetic", "kind_of_order_is_decided_in_this_method": true, "net_moment_μB_per_formula_unit": 0.0, "site_moments_μB": {"W": [0.92, -0.92]}, "with_spin_orbit": {"sizes_of_spin_moments_μB": {"W": 0.91}}, "without_it_on_the_same_k_points": {"sizes_of_spin_moments_μB": {"W": 0.92}}, "list_of_orders": [{"order": "the ground state's order (spins opposed in half of the W–W pairs at 4.92 Å and all at 8.04 Å)", "energy_meV_per_magnetic_atom": -7.9}, {"order": "spins opposed in half of the W–W pairs at 4.92 Å and none at 8.04 Å", "energy_meV_per_magnetic_atom": -7.8}, {"order": "spins opposed in all of the W–W pairs at 4.92 Å and all at 8.04 Å", "energy_meV_per_magnetic_atom": -1.0}, {"order": "spins opposed in all of the W–W pairs at 4.92 Å and none at 8.04 Å", "energy_meV_per_magnetic_atom": -0.9}, {"order": "parallel spins", "energy_meV_per_magnetic_atom": 0}]}, "ground_state": {"method": "r²SCAN+U", "program": "dft", "energy_above_hull_meV_per_atom": 0}, "notes_on_the_results": {"notes": ["By their coarse meshes of k-points, the list's energies can be several meV off.", "The lowest calculated mixture of competing phases rests on the fitted energy of W, with which that metal's compounds are usually off by 0.1 eV for each of its atoms, and seldom by over 0.3. Alloys and other metal-rich compounds of W are left out in r²SCAN+U, and one of them might lower the mixture.", "Spins are opposed in half of the W–W pairs at 4.92 Å and in all at 5.33 Å. The spins form alternating (1 1 −1) layers, 4.0 Å apart.", "This is the lowest state found from seven collinear starts. The list's distances and energies, per W, are from rougher runs with fewer k-points, on the structure relaxed from parallel spins. With the full k-points, and relaxed only where that promised a gain, this state lies 7.9 meV per W below parallel spins. Relaxing this order promised next to no gain, so its structure is the one to which the parallel start relaxed. The list leaves out further states, from −0.1 up.", "The electrons with a U may settle in several states, and this is the lowest that a search found in this cell."]}}